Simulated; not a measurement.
{"material": "amorphous Ge₄₁Sb₂₅Se₃₄", "nominal_atomic_percent": {"Ge": 41.0, "Sb": 25.0, "Se": 34.0}, "how_its_cells_were_made": "A learned potential (a NEP) cooled 6 melts of about 100 atoms (starting temperature 1200 K) at 0.7 K/ps, under 0.3 GPa, and another, PET-MAD, annealed them. VASP, in r²SCAN+rVV10 without spin, then relaxed each glass's atoms and volume at 0 K. The melts were cooled under a load, which was chosen to bring six trial glasses near their measured densities. So fast a quench leaves more disorder than a real glass has, and the composition may really crystallise or unmix.", "cell": "Number 1 of 6. One cell's values scatter about the glass's.", "atoms_in_the_cell": {"Ge": 40, "Sb": 24, "Se": 33}, "structure": {"method": "A learned potential's quench, last relaxed in r²SCAN+rVV10 by our DFT code.", "cubic_cell_side_angstrom": 13.935, "positions_angstrom": {"Ge": [[3.07, 1.13, 1.46], [4.3, 11.21, 1.75], [11.34, 8.05, 4.65], [13.87, 7.18, 8.29], [9.88, 2.03, 8.26], [13.56, 11.01, 12.22], [3.78, 4.87, 8.34], [5.03, 6.75, 11.65], [5.58, 1.31, 3.76], [2.07, 1.07, 9.44], [3.74, 13.41, 7.19], [7.42, 0.59, 11.29], [11.05, 2.62, 12.46], [13.52, 5.76, 6.02], [12.67, 3.27, 5.65], [5.55, 1.12, 9.45], [5.82, 7.41, 0.79], [10.27, 3.23, 4.94], [9.83, 11.1, 6.53], [11.74, 1.74, 1.72], [1.18, 7.26, 10.43], [8.13, 11.01, 9.64], [12.5, 6.94, 12.8], [12.86, 12.11, 4.98], [2.61, 10.26, 0.27], [12.95, 9.71, 5.62], [1.28, 9.66, 11.0], [12.4, 9.29, 13.55], [3.75, 2.86, 9.79], [0.72, 13.1, 3.35], [3.51, 6.87, 9.74], [11.53, 0.2, 13.45], [9.17, 8.74, 7.29], [6.56, 11.08, 5.71], [5.4, 3.88, 13.27], [5.55, 7.44, 6.35], [7.49, 8.75, 5.56], [9.45, 11.13, 4.05], [1.95, 7.98, 7.1], [11.33, 4.23, 10.52]], "Sb": [[8.55, 5.77, 12.89], [1.86, 3.36, 2.37], [1.01, 11.07, 8.74], [8.6, 11.18, 13.08], [5.69, 4.42, 4.4], [4.08, 6.94, 4.16], [12.58, 9.52, 8.27], [11.2, 5.78, 0.94], [3.93, 11.14, 5.81], [8.97, 8.6, 3.32], [3.08, 13.73, 13.05], [10.74, 6.54, 6.81], [3.54, 13.2, 3.51], [4.22, 8.96, 8.18], [3.39, 2.72, 4.77], [12.53, 1.79, 7.88], [5.78, 9.21, 2.74], [2.32, 5.48, 6.13], [12.96, 12.69, 10.18], [12.99, 6.64, 3.07], [13.73, 1.76, 3.61], [13.6, 9.29, 2.0], [0.83, 12.23, 0.29], [6.22, 4.99, 7.22]], "Se": [[7.95, 12.29, 7.54], [1.26, 9.03, 5.03], [10.15, 9.28, 0.36], [5.53, 1.06, 6.99], [11.52, 12.73, 6.95], [3.79, 13.2, 9.66], [9.18, 13.62, 13.86], [0.58, 5.81, 12.23], [7.73, 8.72, 9.23], [7.42, 12.43, 3.92], [9.38, 4.18, 9.12], [5.29, 2.07, 1.4], [5.35, 12.61, 0.17], [6.61, 5.06, 11.08], [8.86, 3.16, 13.18], [8.83, 1.73, 6.15], [9.53, 0.4, 9.96], [6.59, 12.06, 11.06], [11.11, 6.61, 10.85], [9.73, 2.66, 2.68], [13.3, 3.86, 9.23], [11.28, 12.33, 3.11], [7.33, 5.64, 1.3], [3.21, 3.26, 12.06], [0.49, 0.7, 11.2], [1.8, 8.19, 1.08], [6.49, 8.4, 12.64], [9.19, 5.4, 5.01], [3.99, 6.05, 13.81], [10.13, 10.9, 10.94], [1.53, 0.49, 7.16], [3.43, 10.03, 11.96], [12.6, 3.65, 0.28]]}}, "density": {"method": "The volume that VASP's r²SCAN+rVV10 gave after the learned potential's quench.", "known_error": "It was about 4% under the measured density in 32 chalcogenide glasses and films.", "g_per_cm3": 5.18}, "thermal_conductivity": {"method": "Calculated by the harmonic theory of Allen and Feldman, in r²SCAN+rVV10 without spin, by our plane-wave PAW DFT code. That relaxed the cell's atoms again at its volume, to 0.003 eV/Å, and found its force constants by perturbation theory, at 300 eV and Γ. They were interpolated to 4×4×4 wavevectors. The long-ranged forces of the Born charges are left out in this cell, where the filled and empty levels at that k-point, which may be a defect's, lie within 0.5 eV, and the levels there are smeared by 0.05 eV. A mode's diffusivity sums its couplings to the others by the heat flux, and we gave that sum's delta function a Gaussian's standard deviation of 0.41 meV, which is four spacings of the lower half of the modes. The modes have Bose–Einstein statistics, and the structure is frozen at every temperature. Anharmonicity, the long free paths of sound waves, any electrons' heat and a film's interfaces are left out.", "known_error": "It usually reads low, and it failed its check on changes. For about 35 chalcogenide glasses and films at room temperature, it gave a median of about 0.75 of the measured value, and 0.6 to 1.15 for eight in ten. Most bulk selenides read about 0.7, as did Ge₂Sb₂Te₅, the best-measured film, while one laboratory's films and two Te-rich glasses mostly read high. It followed the changes among bulk Ge–Ga–Se glasses, but among like tellurides it did worse than assuming none. Other temperatures are unchecked, and many such glasses soften or crystallise below 600 K.", "at_300_k_w_per_m_k": 0.165, "along_x_y_and_z_at_300_k_w_per_m_k": [0.161, 0.165, 0.168], "by_temperature_w_per_m_k": {"100 K": 0.15, "150 K": 0.159, "200 K": 0.162, "250 K": 0.164, "300 K": 0.165, "400 K": 0.166, "500 K": 0.166, "600 K": 0.167}}, "run_times": ["r²SCAN+rVV10 relaxation, perturbation theory and Allen–Feldman sums in our DFT code (97 atoms): 788 s on 16 vCPUs (AMD EPYC)."]}